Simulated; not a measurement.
{"formula": "K2TiSnO4", "space_group": "Pmmn", "property": "band gap", "method": {"name": "HSE06, without phonons or spin–orbit coupling, but for the values that name the coupling", "program": "dft", "known_error": "In our tests on 25 oxides of early transition metals to which it gave 2 to 4 eV, HSE06 missed the measured gap, mostly an edge of absorption, by 0.4 eV on average, and was usually too wide."}, "notes": ["HSE06's band edges were sought on its k-mesh, at points where the ground state's bands lie at or near their edges, and where its own levels pointed to a narrower gap. So a place that symmetry doesn't fix is usually taken from those bands, and is only rough.", "The change that spin–orbit coupling makes to the gap is from HSE06 made self-consistent with it.", "Coordinates of k are in the reciprocal axes of the conventional cell."], "values": {"band_gap_eV": 3.65, "gap_type": "indirect", "valence_top_at": "zone-boundary point k = (0, 0, 0.5)", "conduction_bottom_at": "zone-boundary point k = (0.5, 0.5, 0)", "least_direct_gap_eV": 3.92, "least_direct_gap_at": "near k = (0.43, 0, 0)", "band_gap_with_spin_orbit_eV": 3.64, "least_direct_gap_with_spin_orbit_eV": 3.92}, "structure": {"origin_choice": 2, "cell": {"a": 5.865, "b": 7.889, "c": 6.126}, "sites": [["K", "4e", 0.25, 0.5131, 0.2407], ["Ti", "2a", 0.25, 0.25, 0.6462], ["Sn", "2b", 0.25, 0.75, 0.7705], ["O", "4e", 0.25, 0.0555, 0.7976], ["O", "4f", 0.5028, 0.25, 0.4662]], "relaxed_in": "r²SCAN", "starting_structure": "a calculated one from the Alexandria database"}, "ground_state": {"method": "r²SCAN", "program": "dft", "energy_above_hull_meV_per_atom": 52, "band_gap_eV": 2.94, "band_gap_with_spin_orbit_eV": 2.93, "magnetic_order": "none"}, "run_times": {"this_property": ["HSE06 single point with band energies, 2 runs (16 atoms): 22 s (32 k-points, bands at 2 k-points) and 23 s (3×3×3 k-mesh, bands at 3 k-points) on 16 vCPUs (Intel Xeon).", "HSE06+SOC single point with band energies (16 atoms, 3×3×3 k-mesh, bands at 3 k-points): 77 s on 32 vCPUs (Intel Xeon).", "Together these used 53 vCPU-minutes."]}}